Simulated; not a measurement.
{"formula": "LaRhGa2", "space_group": "P2_1/m", "property": "optical response and colour of a metal", "method": {"name": "r²SCAN", "program": "dft", "known_error": "In our tests on 21 metals, its reflectance near 633 nm missed the measured one by 4 percentage points in the median, but by 19 to 28 in copper, TiN and AuAl₂, and in an earlier test by 38 in VN."}, "notes": ["The spectrum is that of independent particles, without local fields or spin–orbit coupling. The free electrons' damping isn't calculated, but taken as 0.1 eV. The transitions between bands are smeared by 0.1 eV, and their lifetimes, which would smooth peaks and dips, are left out.", "A reflectance is a flat surface's at normal incidence, and the colour is that of its mirror reflection in daylight. They and ε are means over polarisations. The film is free-standing and has that mean ε, and the sunlight is AM1.5G. The sphere is far smaller than the wavelength, and a value for a range is a mean over photon energy.", "r²SCAN misplaces the f levels of La, so the transitions from or to them are unreliable.", "The lowest plasmon is taken as the first energy at which ε₁ rises through zero with an ε₂ under 2, or under 5 if that zero is sharp. The strongest peak of energy loss can lie far higher. Over 8 eV ε₁ often grazes zero, so the plasmon can be many eV wide, and another zero could have counted. Its energy hasn't been tested against measurement."], "structure": {"cell": {"a": 4.249, "b": 7.319, "c": 5.573, "beta": 112}, "sites": [["La", "2e", 0.0601, 0.25, 0.1237], ["Rh", "2e", 0.796, 0.25, 0.5845], ["Ga", "4f", 0.3426, 0.054, 0.6802]], "relaxed_in": "r²SCAN", "starting_structure": "a calculated one from the Alexandria database"}, "values": {"unscreened_plasma_energy_of_free_electrons_eV": 3.92, "least_unscreened_plasma_energy_over_polarisations_eV": 3.81, "polarisation_of_plasmon_and_onset": "none, as they are those of the mean ε", "lowest_plasmon_eV": 13.73, "interband_onset_eV": null, "reflectance_percent": {"450 nm": 51, "550 nm": 53, "633 nm": 55, "650 nm": 55}, "permittivity_at_633_nm": {"ε1": -0.2, "ε2": 21}, "interband_ε2": {"0.5 eV": 63, "0.75 eV": 35, "1 eV": 26, "1.25 eV": 23, "1.5 eV": 23, "2 eV": 21, "3 eV": 13, "5 eV": 8.3}, "plasmonic_quality_−ε1/ε2_at_633_nm": 0.01, "colour_CIELAB": {"L*": 78, "a*": 1, "b*": 2, "C*": 3}, "sunlight_absorbed_by_an_opaque_piece_percent": 43, "daylight_through_a_10_nm_film_percent": 24, "width_of_hyperbolic_range_eV": 0.0, "absorption_of_a_small_sphere_in_water_um2_per_um3": {"400 to 700 nm": 15, "700 to 1350 nm": 5.8}, "mean_interband_ε2_from_800_to_2500_nm": 31}, "ground_state": {"method": "r²SCAN", "program": "dft", "energy_above_hull_meV_per_atom": 55, "magnetic_order": "none"}, "notes_on_the_results": {"notes": ["The free electrons' plasma energy is 3.92 eV (4.0 along b, 3.9 at 32° from a and 3.8 at 54° from c). The mean ε₁ first rises through zero at 1.24 eV, but with an ε₂ of 24 that is too damped to count as a plasmon. The lowest zero that is sharp, or has little loss, is the plasmon at 13.73 eV.", "The mean ε₂ of the transitions between bands is already over 1 at 0.3 eV, the lowest energy that is looked at, so no onset is given. A clear window, in which it stays under 1 just above the plasmon, is looked for only where the plasmon lies under 5 eV.", "At 633 nm, by axis, ε is −4.8 + 21i along a, 1.8 + 16i along b and 2.4 + 27i perpendicular to the ab plane. Depending on the polarisation, the reflectance runs from 48 to 59%, a contrast of 11 points.", "The absorption of a small sphere of it in water has no strong, clear peak between 0.5 and 5 eV, but rises to 60 μm² per μm³ by 5 eV. The sphere's plasmon needs ε₁ near −3.5 and a small ε₂.", "From 1.05 eV to 4.00 eV, ε₁ is negative for one polarisation and positive for another, and that is the widest of several such stretches. But to count as hyperbolic it has to be larger in size than ε₂ in both, and no such range is 0.05 eV wide. Within that stretch it comes nearest at 2.66 eV, where ε is −6.7 + 21i perpendicular to the ab plane and 4.1 + 13i along b.", "The remaining notes are on the crystal's structure and ground state.", "The crystal's structure is within 0.1 Å of space group Cmcm."]}, "run_times": {"this_property": ["r²SCAN single point with independent-particle optics (8 atoms, 400 k-points, 137 bands, k·p interpolation between the k-points): 2.6 min on 4 vCPUs (Intel Xeon)."]}}